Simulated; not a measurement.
{"formula": "PdCu3", "space_group": "Pm-3m", "property": "relaxed structure and ground state", "method": {"name": "BLYP", "program": "dft", "in_general": "The crystal is relaxed with density functional theory in a plane-wave PAW code, using BLYP, a GGA functional, with spin. DFT starts from a learned potential's guess (PET-MAD or PET-OMat) where that lies near the starting structure, and from the starting structure too where the guess goes far. A few collinear magnetic orders are tried wherever a moment survives, and the relaxation keeps the starting symmetry unless such an order lowers it. All this is at 0 K, for perfectly ordered crystals, without zero-point energy, spin–orbit coupling, a Hubbard U or long-range dispersion forces."}, "structure": {"cell": {"a": 3.796}, "sites": [["Pd", "1a", 0, 0, 0], ["Cu", "3c", 0, 0.5, 0.5]], "relaxed_in": "BLYP", "starting_structure": "a measured one from the Crystallography Open Database", "before_relaxation": {"space_group": "Pm-3m", "cell": {"a": 3.69}, "sites": [["Pd", "1a", 0, 0, 0], ["Cu", "3c", 0, 0.5, 0.5]]}}, "values": {"volume_Å3_per_atom": 13.67, "density_g_per_cm3": 9.02, "formation_energy_eV_per_atom": -0.107, "band_gap_eV": 0.0, "magnetic_order": "none"}, "measured": ["Measured at an unlisted temperature: a = 3.690 Å (Wyckoff, The Structure of Crystals, second edition, 1931; COD 5910109). Cells that old were often given in kX units, and so may be 0.2% too short. The relaxed volume is 8.9% larger."], "notes_on_the_results": {"notes": ["Relaxed PdCu₃: space group Pm-3m, 4 atoms in the primitive cell, 13.67 Å³ per atom, 9.02 g/cm³", "Neighbours: Pd has 12 Cu at 2.68 Å [cuboctahedron]. Cu has 4 Pd at 2.68 Å and 8 Cu at 2.68 Å [cuboctahedron]. The shortest Pd–Pd distance is 3.80 Å.", "Formation energy: −0.107 eV per atom, from fcc Pd (space group Fm-3m, ferromagnetic in BLYP, unlike the real metal) and fcc Cu (space group Fm-3m).", "Magnetism: no moments. No lower state came from starting with parallel spins.", "Band gap (BLYP): none, so it is a metal. The density of states at the Fermi level, averaged over about 0.1 eV, is 0.38 per eV per atom."]}, "run_times": {"this_calculation": ["BLYP single point, 4 runs (4 atoms): from 3 s (256 k-points, spin-polarised) to 4 s (9×9×9 k-mesh, spin-polarised, light settings) on 4 vCPUs (AMD EPYC), summing to 13 s.", "BLYP relaxation, 2 runs (4 atoms): 4 s (686 k-points, 5 steps) and 7 s (4,000 k-points, 4 steps) on 4 vCPUs (AMD EPYC).", "BLYP single point with band energies (4 atoms, 864 k-points, bands at 140 k-points): 5 s on 4 vCPUs (AMD EPYC).", "Together these used 1.9 vCPU-minutes."]}}